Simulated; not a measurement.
{"formula": "MgInGaO4", "space_group": "Imma", "property": "spin–orbit splittings at the band edges", "method": {"name": "r²SCAN with spin–orbit coupling", "program": "dft", "known_error": "In our tests on 11 semiconductors with no atom heavier than tellurium, r²SCAN's split-off energies were typically 5% under the measured ones (in Carrier and Wei, arXiv:cond-mat/0403409), while its gaps are usually too narrow, and its spin splittings have had only one test against measurement (Sakano et al., arXiv:1205.3005)."}, "notes": ["The bands, and so the gap, were made self-consistent with spin–orbit coupling, with no atom moved.", "The crystal has an inversion, which with time reversal keeps every level twofold, so no band's spins are split.", "The remaining notes are on the crystal's structure and ground state.", "The gap in r²SCAN is typically 20 to 30% too narrow, by our tests."], "values": {"r²SCAN_gap_without_the_coupling_eV": 2.68, "r²SCAN_gap_with_the_coupling_eV": 2.68, "valence_top_at": "Γ", "conduction_bottom_at": "Γ", "valence_spin_splitting_meV": 0, "valence_spin_splitting_coefficient_α_eV_Å": 0, "conduction_spin_splitting_meV": 0, "conduction_spin_splitting_coefficient_α_eV_Å": 0}, "structure": {"cell": {"a": 6.024, "b": 6.141, "c": 8.542}, "sites": [["Mg", "4c", 0.25, 0.25, 0.25], ["In", "4a", 0, 0, 0], ["Ga", "4e", 0, 0.25, 0.6297], ["O", "8h", 0, 0.0083, 0.2512], ["O", "8i", 0.2487, 0.25, 0.4946]], "relaxed_in": "r²SCAN", "starting_structure": "a calculated one from the Alexandria database"}, "ground_state": {"method": "r²SCAN", "program": "dft", "energy_above_hull_meV_per_atom": 41, "magnetic_order": "none"}, "notes_on_the_results": {"notes": ["Without the coupling, neither edge is a threefold level that lies clear of the other bands, so no split-off energy is given."]}, "run_times": {"this_property": ["r²SCAN+SOC single point with band energies (14 atoms, 4×4×4 k-mesh, with a search for the band edges over many further k-points): 7 s on 16 vCPUs (AMD EPYC)."]}}